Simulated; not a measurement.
{"series": "Single impacts of Ar at 25 eV on aminated monoclinic HfO₂(001), with 3.8 bridging NH₂ and 3.8 bridging OH per nm², along the normal", "what_changes": "the aim", "about": "These values are gathered from the members' own records, and the series may have further members that aren't given here. A pair of members is compared in the methods that have both. The methods disagree on it if two put it in opposite orders, each by more than any stated margin, and it's otherwise too close to tell if one is within that margin. Signs are counted likewise. A percentage is null where the mean size is within the margin. Agreement between methods doesn't show that they're right.", "quantities": [{"quantity": "the share of its energy that the projectile takes away, in %", "methods_and_checks": ["Each value is from one trajectory of a neutral atom into a slab at rest, by Born–Oppenheimer dynamics in VASP in the functional that is named. It hasn't been checked against measurements. The periodic cells are small, which can change what leaves and the damage. Such cells were tested against much larger ones with Ar, on a learned potential. Where either cell lost an atom off its top, both lost as many in about 70%. The counts of broken bonds differed by 28% of their mean. Bonds are judged by distance."], "members": [{"member": "a point 0.1 Å from the highest Hf atom", "note": "In r²SCAN: The Ar is reflected, and keeps 12.45 eV (49.8% of its energy). Nothing else leaves within 145 fs. No bond is left broken or new. Its own record lists a doubt.", "r²SCAN": 49.8}, {"member": "point 1 of an evenly scattered sequence", "note": "In r²SCAN: The Ar is reflected, and keeps 1.19 eV (4.7% of its energy). Nothing else leaves within 230 fs. Once relaxed, atoms of the slab that have moved by over 1 Å: 1 N, 2 O and 2 H (the deepest began 4.8 Å beneath the host's top), of which 1 took a like atom's place. The furthest move is 4.97 Å. Bonds between its remaining atoms that are broken: 5 Hf–O and 1 N–H. New ones: 2 Hf–O, 2 Hf–N and 1 O–H (1.01 to 2.80 Å). Its own record lists a doubt.", "r²SCAN": 4.7}]}, {"quantity": "the projectile's greatest depth beneath the host's highest atom, in Å", "methods_and_checks": ["Each value is from one trajectory of a neutral atom into a slab at rest, by Born–Oppenheimer dynamics in VASP in the functional that is named. It hasn't been checked against measurements."], "members": [{"member": "a point 0.1 Å from the highest Hf atom", "note": "Its own record lists a doubt.", "r²SCAN": -0.6}, {"member": "point 1 of an evenly scattered sequence", "note": "Its own record lists a doubt.", "r²SCAN": -1.0}]}, {"quantity": "the greatest kinetic energy of any of the slab's atoms, in eV", "methods_and_checks": ["Each value is from one trajectory of a neutral atom into a slab at rest, by Born–Oppenheimer dynamics in VASP in the functional that is named. It hasn't been checked against measurements."], "members": [{"member": "a point 0.1 Å from the highest Hf atom", "note": "Its own record lists a doubt.", "r²SCAN": 8.19}, {"member": "point 1 of an evenly scattered sequence", "note": "Its own record lists a doubt.", "r²SCAN": 6.48}]}, {"quantity": "the potential energy at the step with the greatest force on the projectile, in eV", "methods_and_checks": ["Single points in VASP on structures from one r²SCAN trajectory for each member, counted from the slab at rest and the projectile far away. All the methods share those structures, and what an impact leaves is partly chance, so their agreement doesn't make a jump between members a trend. No such energy has been checked against a measurement."], "members": [{"member": "a point 0.1 Å from the highest Hf atom", "note": "Its own record lists a doubt.", "r²SCAN": 18.98, "r²SCAN+rVV10": 18.77, "PBEsol": 18.19, "RPBE": 19.91}, {"member": "point 1 of an evenly scattered sequence", "note": "Its own record lists a doubt.", "r²SCAN": 8.51, "r²SCAN+rVV10": 8.37, "PBEsol": 7.85, "RPBE": 8.81, "HSE06": 8.45}], "agreement": {"margin": 0.2, "all methods": {"on_each_member's_sign": {"agree": 2, "disagree": 0}, "on_each_pair's_order": {"agree": 1, "disagree": 0}}, "r²SCAN+rVV10 against r²SCAN": {"on_each_member's_sign": {"agree": 2, "disagree": 0}, "on_each_pair's_order": {"agree": 1, "disagree": 0}, "mean_difference": -0.175, "mean_absolute_difference_as_percent_of_the_mean_size": 1.3, "mean_absolute_difference_in_changes_between_members_as_percent_of_their_mean_size": 0.7}, "PBEsol against r²SCAN": {"on_each_member's_sign": {"agree": 2, "disagree": 0}, "on_each_pair's_order": {"agree": 1, "disagree": 0}, "mean_difference": -0.725, "mean_absolute_difference_as_percent_of_the_mean_size": 5.3, "mean_absolute_difference_in_changes_between_members_as_percent_of_their_mean_size": 1.2}, "RPBE against r²SCAN": {"on_each_member's_sign": {"agree": 2, "disagree": 0}, "on_each_pair's_order": {"agree": 1, "disagree": 0}, "mean_difference": 0.615, "mean_absolute_difference_as_percent_of_the_mean_size": 4.5, "mean_absolute_difference_in_changes_between_members_as_percent_of_their_mean_size": 6.0}}}]}